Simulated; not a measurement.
{"formula": "Pd5AgGe", "space_group": "P4/mmm", "property": "optical response and colour of a metal", "method": {"name": "r²SCAN", "program": "dft", "known_error": "In our tests on 21 metals, its reflectance near 633 nm missed the measured one by 4 percentage points in the median, but by 19 to 28 in copper, TiN and AuAl₂, and in an earlier test by 38 in VN."}, "notes": ["The spectrum is that of independent particles, without local fields or spin–orbit coupling. The free electrons' damping isn't calculated, but taken as 0.1 eV. The transitions between bands are smeared by 0.1 eV, and their lifetimes, which would smooth peaks and dips, are left out.", "A reflectance is a flat surface's at normal incidence, and the colour is that of its mirror reflection in daylight. They and ε are means over polarisations. The film is free-standing and has that mean ε, and the sunlight is AM1.5G. The sphere is far smaller than the wavelength, and a value for a range is a mean over photon energy.", "The lowest plasmon is taken as the first energy at which ε₁ rises through zero with an ε₂ under 2, or under 5 if that zero is sharp."], "structure": {"cell": {"a": 4.011, "c": 6.902}, "sites": [["Pd", "1a", 0, 0, 0], ["Pd", "4i", 0, 0.5, 0.2889], ["Ag", "1c", 0.5, 0.5, 0], ["Ge", "1b", 0, 0, 0.5]], "relaxed_in": "r²SCAN", "starting_structure": "a calculated one from the Alexandria database"}, "values": {"unscreened_plasma_energy_of_free_electrons_eV": 5.26, "least_unscreened_plasma_energy_over_polarisations_eV": 4.74, "polarisation_of_plasmon_and_onset": "across c", "lowest_plasmon_eV": null, "interband_onset_eV": null, "reflectance_percent": {"450 nm": 52, "550 nm": 58, "633 nm": 59, "650 nm": 60}, "permittivity_at_633_nm": {"ε1": -5.8, "ε2": 18}, "interband_ε2": {"0.5 eV": 41, "0.75 eV": 41, "1 eV": 33, "1.25 eV": 29, "1.5 eV": 25, "2 eV": 17, "3 eV": 12, "5 eV": 5.1}, "plasmonic_quality_−ε1/ε2_at_633_nm": 0.33, "colour_CIELAB": {"L*": 80, "a*": 0, "b*": 4, "C*": 4}, "sunlight_absorbed_by_an_opaque_piece_percent": 37, "daylight_through_a_10_nm_film_percent": 27, "width_of_hyperbolic_range_eV": 0.0, "absorption_of_a_small_sphere_in_water_um2_per_um3": {"400 to 700 nm": 19, "700 to 1350 nm": 5.1}, "mean_interband_ε2_from_800_to_2500_nm": 34}, "ground_state": {"method": "r²SCAN", "program": "dft", "energy_above_hull_meV_per_atom": 27, "magnetic_order": "none"}, "notes_on_the_results": {"notes": ["The free electrons' plasma energy is 5.26 eV (5.5 across c and 4.7 along c). The plasmon is given for light polarised across c, where the crystal conducts best. That polarisation's ε₁ first rises through zero at 6.96 eV, but with an ε₂ of 3.0 that is too damped to count as a plasmon. With such a loss a zero counts only if its width is under a fifth of its energy, and this one's width is more than that energy. That polarisation has no plasmon up to 24 eV.", "Up to 8 eV, the mean ε₂ of the transitions between bands has a local peak of 43 at 0.6 eV. For light polarised across c, the ε₂ of the transitions between bands is already over 1 at 0.3 eV, the lowest energy that is looked at, so no onset is given.", "At 633 nm, depending on the polarisation, it reflects 60% across c and 57% along c, a contrast of 2 points by the unrounded values.", "The absorption of a small sphere of it in water has no strong, clear peak between 0.5 and 5 eV, but rises to 91 μm² per μm³ by 5 eV. The sphere's plasmon needs ε₁ near −3.5 and a small ε₂.", "From 6.38 eV to 6.96 eV, ε₁ is negative for one polarisation and positive for another, and that is the widest of several such stretches. But to count as hyperbolic it has to be larger in size than ε₂ in both, and no such range is 0.05 eV wide. Within that stretch it comes nearest at 6.55 eV, where ε is −0.14 + 3.1i across c and 0.16 + 3.6i along c."]}, "run_times": {"this_property": ["r²SCAN single point with independent-particle optics (7 atoms, 512 k-points, 122 bands, k·p interpolation between the k-points): 86 s on 4 vCPUs (AMD EPYC)."]}}